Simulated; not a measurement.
{"material": "ErZn₁₂ on Si(110)", "family": "metallic compounds on silicon and germanium", "design": {"semiconductor": "Si", "face": "(110)", "contact": "ErZn12"}, "name": "ErZn₁₂ on Si(110)", "semiconductor": "Si", "semiconductor_face": "(110)", "contact": "ErZn12", "contact_structure": "relaxed from COD 1524775", "contact_space_group": "I4/mmm", "spin": "none, so any magnetic order is left out", "terminating_element": null, "segregated_element": null, "method": "Periodic cells of alternating semiconductor and contact, each with two interfaces and its own orientation of the contact, which takes the strain. The learned potential PET-MAD chose each cell's endings and arrangement. Our DFT code then relaxed all but the semiconductor's middle in r²SCAN (PAW, 480 eV). A barrier joins r²SCAN's Fermi level to the bulk's HSE06 band edges through the electrostatic potential in that middle, with spin–orbit coupling in the valence edge. It and the interface energy are means of the cell's two interfaces. The interface energy is against the bulk semiconductor and the strained contact, whose strain energy is the learned potential's, at the chemical potentials given, which are in the middle of any range that is left free, and against the pure element for any added atoms. That with no reservoir has each cell at the potentials that favour it least, of those that the two crystals allow. A relaxation has settled once its forces are under 0.12 eV/Å and the next step promises under 0.03 eV, or once they are under 0.35 eV/Å and two steps have gained under 0.03 eV.", "check_against_measurements": {"summary": "This method failed its comparison with measurements on such contacts. Against published barriers of 12 compound contacts on Si and Ge, half of them sputtered nitrides and most with one reading, it was 0.30 eV off (root mean square). The difference between two contacts was 0.36 eV off, which is worse than the 0.26 eV of predicting none, and had the right sign in only 7 of 18 pairs that differ by 0.2 eV or more. Three of the nitrides, including the worst miss, had an amorphous layer at the interface, which the calculation lacks, but it fails without them too. SiGe and interface energies are unchecked. So these values are this method's, and aren't known to be a real contact's.", "properties": {}}, "known_limit": "Where our DFT code holds a lanthanide's 4f shell in the core, it uses pslibrary's PAW files with an added f projector. That projector was set by agreement with VASP, so a repeat in VASP isn't wholly independent.", "notes": ["the 4f electrons of Er are held in the core, as for a trivalent atom", "every interface is clean and at 0 K; the search lets the outer 3 to 4 Å of each crystal mix, which for a reactive metal can take up most or all of the contact, as that may be only 11 Å thick", "the search is short and can miss the lowest arrangement, and the barriers have no image lowering or band bending", "the k-mesh is shifted to leave out the zone's centre, so states at a band's very edge aren't sampled; a negative barrier means that the Fermi level lies in the band, and its size is rough", "VASP supplied the band edges' small steps from the k-mesh to the true extrema, and the spin–orbit shift", "the learned potential was given Y in place of Er"], "electron_barrier_eV": 0.61, "hole_barrier_eV": 0.51, "hse06_band_gap_eV": 1.12, "interface_energy_J_per_m2": 0.85, "interface_energy_with_no_reservoir_J_per_m2": 1.13, "values_are": "means over the cells", "cells_without_a_result": 0, "barrier_standard_error_eV": 0.15, "barrier_standard_error_is": "from these cells' scatter", "chemical_potentials_against_the_elements_eV": {"Si": 0.0, "Er": -1.35, "Zn": -0.11}, "cells": [{"contact_face": "(101)", "contact_strains_percent": [-0.0, -5.0], "area_angstrom2": 83.7, "formula": "Er9Si104Zn79", "electron_barrier_eV": 0.46, "hole_barrier_eV": 0.66, "interface_energy_J_per_m2": 0.86, "rough_electron_barriers_at_the_semiconductors_upper_and_lower_faces_from_the_field_in_its_middle_eV": [0.52, 0.41], "k_mesh": [4, 2, 1], "largest_force_eV_per_angstrom": 0.066, "relaxation_settled": true, "thickest_mixed_layer_angstrom": 0.0, "contact_atoms": 88, "contact_atoms_over_3.6_angstrom_from_the_semiconductors": 65, "structure_from_the_learned_potential": {"lattice_angstrom": [[3.846, 5.44, 0.0], [-11.539, 5.44, 0.0], [3.737, 1.059, 40.91]], "species": ["Zn", "Zn", "Zn", "Zn", "Zn", "Zn", "Zn", "Zn", "Zn", "Zn", "Zn", "Zn", "Zn", "Zn", "Zn", "Zn", "Zn", "Zn", "Zn", "Er", "Zn", "Zn", "Er", "Zn", "Zn", "Er", "Si", "Si", "Si", "Si", "Si", "Si", "Si", "Si", "Si", "Si", "Si", "Si", "Si", "Si", "Si", "Si", "Si", "Si", "Si", "Si", "Si", "Si", "Si", "Si", "Si", "Si", "Si", "Si", "Si", "Si", "Si", "Si", "Si", "Si", "Si", "Si", "Si", "Si", "Si", "Si", "Si", "Si", "Si", "Si", "Si", "Si", "Si", "Si", "Si", "Si", "Si", "Si", "Si", "Si", "Si", "Si", "Si", "Si", "Si", "Si", "Si", "Si", "Si", "Si", "Si", "Si", "Si", "Si", "Si", "Si", "Si", "Si", "Si", "Si", "Si", "Si", "Si", "Si", "Si", "Si", "Si", "Si", "Si", "Si", "Si", "Si", "Si", "Si", "Si", "Si", "Si", "Si", "Si", "Si", "Si", "Si", "Si", "Si", "Si", "Si", "Si", "Si", "Si", "Si", "Zn", "Zn", "Zn", "Zn", "Er", "Zn", "Er", "Zn", "Zn", "Zn", "Zn", "Zn", "Zn", "Zn", "Zn", "Zn", "Zn", "Zn", "Zn", "Zn", "Zn", "Zn", "Zn", "Zn", "Zn", "Zn", "Zn", "Zn", "Zn", "Zn", "Zn", "Zn", "Er", "Er", "Zn", "Zn", "Zn", "Zn", "Zn", "Zn", "Zn", "Zn", "Zn", "Zn", "Zn", "Zn", "Zn", "Zn", "Zn", "Zn", "Zn", "Zn", "Zn", "Zn", "Zn", "Zn", "Zn", "Zn", "Er", "Er", "Zn", "Zn"], "cartesian_positions_angstrom": [[-3.485, 2.568, -16.948], [-9.288, 5.334, -16.918], [-5.03, 6.53, -16.706], [0.73, 3.794, -16.679], [-5.506, 3.879, -16.023], [-4.15, 8.941, -15.967], [-8.924, 7.63, -15.896], [1.699, 6.164, -15.871], [0.27, 1.084, -15.87], [-3.124, 4.792, -15.837], [-0.827, 5.809, -15.828], [-6.632, 8.595, -15.81], [-7.099, 5.956, -15.362], [-1.248, 3.206, -15.204], [-2.838, 7.092, -15.068], [-8.527, 9.714, -14.587], [1.027, 2.553, -13.935], [-4.68, 5.293, -13.888], [-5.085, 7.703, -13.878], [-3.811, 2.505, -13.843], [0.655, 5.015, -13.826], [-6.704, 3.798, -13.748], [-9.547, 5.232, -13.617], [-1.041, 1.026, -13.328], [-6.894, 6.297, -12.81], [-1.985, 5.462, -12.776], [-9.458, 7.968, -11.694], [-7.807, 9.692, -11.702], [0.174, 3.972, -11.587], [-1.817, 2.624, -11.585], [-5.89, 8.285, -11.559], [-1.956, 8.099, -11.532], [-3.934, 4.019, -11.442], [-7.693, 4.12, -11.451], [0.049, 5.407, -9.674], [3.832, 5.448, -9.656], [-9.604, 6.784, -9.652], [-5.777, 6.873, -9.635], [-3.857, 5.472, -9.611], [-1.893, 6.756, -9.6], [-1.915, 1.382, -9.596], [-7.669, 5.472, -9.537], [1.928, 2.716, -7.725], [-7.695, 9.53, -7.72], [0.01, 4.079, -7.717], [-5.757, 2.703, -7.68], [-3.851, 4.082, -7.692], [-1.922, 2.737, -7.686], [-5.762, 8.188, -7.682], [-7.668, 4.075, -7.657], [-5.766, 6.807, -5.769], [-1.916, 6.785, -5.76], [-9.615, 6.804, -5.784], [-1.92, 1.364, -5.769], [-7.686, 5.449, -5.752], [-3.851, 5.442, -5.767], [-11.539, 5.439, -5.78], [0.009, 5.434, -5.78], [-7.693, 4.08, -3.846], [-3.846, 4.08, -3.846], [-7.693, 9.519, -3.846], [0.0, 4.08, -3.846], [-5.77, 8.159, -3.846], [-5.77, 2.72, -3.846], [-9.616, 8.159, -3.846], [-1.923, 2.72, -3.846], [-5.77, 6.8, -1.923], [-1.923, 6.8, -1.923], [-9.616, 6.8, -1.923], [-1.923, 1.36, -1.923], [-7.693, 5.44, -1.923], [-3.846, 5.44, -1.923], [-11.539, 5.44, -1.923], [0.0, 5.44, -1.923], [-7.693, 4.08, 0.0], [-3.846, 4.08, 0.0], [-7.693, 9.519, 0.0], [0.0, 4.08, 0.0], [-5.77, 8.159, 0.0], [-5.77, 2.72, 0.0], [-9.616, 8.159, 0.0], [-1.923, 2.72, 0.0], [-5.77, 6.8, 1.923], [-1.923, 6.8, 1.923], [-9.616, 6.8, 1.923], [-1.923, 1.36, 1.923], [-7.693, 5.44, 1.923], [-3.846, 5.44, 1.923], [-11.539, 5.44, 1.923], [0.0, 5.44, 1.923], [-7.693, 4.08, 3.846], [-3.846, 4.08, 3.846], [-7.693, 9.519, 3.846], [0.0, 4.08, 3.846], [-5.77, 8.159, 3.846], [-5.77, 2.72, 3.846], [-9.616, 8.159, 3.846], [-1.923, 2.72, 3.846], [-5.775, 6.802, 5.774], [-1.928, 6.796, 5.764], [-9.612, 6.787, 5.757], [-1.931, 1.363, 5.777], [-7.693, 5.428, 5.79], [-3.855, 5.44, 5.778], [-11.545, 5.443, 5.764], [-0.003, 5.436, 5.763], [0.007, 4.051, 7.666], [-5.785, 2.719, 7.683], [-7.695, 9.523, 7.684], [-9.599, 8.144, 7.674], [-1.942, 2.732, 7.704], [-5.782, 8.152, 7.708], [-3.868, 4.086, 7.715], [-7.702, 4.075, 7.738], [-0.008, 5.424, 9.557], [-1.927, 6.757, 9.562], [-0.034, 0.029, 9.591], [-9.608, 6.766, 9.593], [-1.963, 1.371, 9.628], [-5.788, 6.815, 9.654], [-3.875, 5.439, 9.662], [-7.665, 5.399, 9.716], [1.875, 2.725, 11.457], [-0.084, 4.166, 11.528], [-5.787, 8.224, 11.534], [-7.702, 9.67, 11.581], [-1.822, 7.898, 11.602], [-1.912, 2.676, 11.625], [-3.906, 4.082, 11.607], [-7.583, 3.988, 11.646], [-0.162, 1.056, 12.974], [-0.852, 5.799, 13.227], [-5.616, 4.51, 13.525], [-9.234, 6.788, 13.486], [-3.824, 7.02, 13.595], [-6.867, 7.637, 13.586], [1.87, 4.21, 13.802], [-2.408, 1.737, 13.888], [-2.855, 4.188, 13.894], [-8.098, 4.711, 13.971], [-6.743, 10.393, 14.716], [-4.769, 2.339, 14.796], [-0.546, 3.505, 15.399], [-6.174, 6.188, 15.49], [-5.4, 8.65, 15.82], [-2.081, 5.646, 15.824], [-6.728, 3.535, 15.865], [-7.888, 8.233, 15.837], [0.353, 5.932, 15.897], [-0.968, 0.835, 15.852], [1.324, 1.782, 15.866], [-4.375, 4.503, 15.971], [-2.58, 2.854, 16.668], [-8.318, 5.589, 16.667], [1.679, 4.086, 16.924], [-4.044, 6.836, 16.911], [-0.092, 2.299, 18.056], [-5.835, 5.029, 18.101], [1.615, 6.229, 18.189], [-4.17, 8.953, 18.177], [-3.156, 4.908, 18.183], [-8.972, 7.598, 18.164], [-1.263, 7.605, 18.186], [-7.043, 10.324, 18.141], [-0.572, 4.721, 18.185], [-6.361, 7.451, 18.106], [-2.325, 2.949, 19.502], [-8.103, 5.665, 19.48], [-3.793, 6.901, 19.767], [1.985, 4.165, 19.758], [-4.276, 4.323, 20.43], [-10.035, 7.032, 20.438], [-6.735, 3.874, 20.446], [-0.952, 1.155, 20.444], [-1.921, 5.235, 20.45], [-7.691, 7.944, 20.442], [0.433, 6.145, 20.455], [-5.349, 8.874, 20.452], [-5.821, 6.302, 21.121], [-0.036, 3.565, 21.131], [-1.52, 7.519, 21.418], [-7.295, 10.23, 21.385], [-9.004, 8.455, 22.786], [-3.259, 5.75, 22.724], [0.32, 1.495, 22.731], [-5.496, 4.252, 22.703], [-0.599, 5.581, 22.699], [-6.405, 8.312, 22.719], [-2.574, 2.857, 22.695], [-8.346, 5.584, 22.727], [2.027, 5.43, 22.851], [-3.768, 8.167, 22.836]]}, "structure_relaxed_in_r2scan": {"lattice_angstrom": [[3.846, 5.44, 0.0], [-11.539, 5.44, 0.0], [3.818, 1.135, 40.941]], "species": ["Zn", "Zn", "Zn", "Zn", "Zn", "Zn", "Zn", "Zn", "Zn", "Zn", "Zn", "Zn", "Zn", "Zn", "Zn", "Zn", "Zn", "Zn", "Zn", "Er", "Zn", "Zn", "Er", "Zn", "Zn", "Er", "Si", "Si", "Si", "Si", "Si", "Si", "Si", "Si", "Si", "Si", "Si", "Si", "Si", "Si", "Si", "Si", "Si", "Si", "Si", "Si", "Si", "Si", "Si", "Si", "Si", "Si", "Si", "Si", "Si", "Si", "Si", "Si", "Si", "Si", "Si", "Si", "Si", "Si", "Si", "Si", "Si", "Si", "Si", "Si", "Si", "Si", "Si", "Si", "Si", "Si", "Si", "Si", "Si", "Si", "Si", "Si", "Si", "Si", "Si", "Si", "Si", "Si", "Si", "Si", "Si", "Si", "Si", "Si", "Si", "Si", "Si", "Si", "Si", "Si", "Si", "Si", "Si", "Si", "Si", "Si", "Si", "Si", "Si", "Si", "Si", "Si", "Si", "Si", "Si", "Si", "Si", "Si", "Si", "Si", "Si", "Si", "Si", "Si", "Si", "Si", "Si", "Si", "Si", "Si", "Zn", "Zn", "Zn", "Zn", "Er", "Zn", "Er", "Zn", "Zn", "Zn", "Zn", "Zn", "Zn", "Zn", "Zn", "Zn", "Zn", "Zn", "Zn", "Zn", "Zn", "Zn", "Zn", "Zn", "Zn", "Zn", "Zn", "Zn", "Zn", "Zn", "Zn", "Zn", "Er", "Er", "Zn", "Zn", "Zn", "Zn", "Zn", "Zn", "Zn", "Zn", "Zn", "Zn", "Zn", "Zn", "Zn", "Zn", "Zn", "Zn", "Zn", "Zn", "Zn", "Zn", "Zn", "Zn", "Zn", "Zn", "Er", "Er", "Zn", "Zn"], "cartesian_positions_angstrom": [[-3.531, 2.536, -16.963], [-9.305, 5.321, -16.964], [-5.042, 6.515, -16.7], [0.692, 3.779, -16.726], [-5.525, 3.868, -16.015], [-4.168, 8.934, -15.967], [-8.951, 7.643, -15.966], [1.677, 6.171, -15.872], [0.262, 1.065, -15.868], [-3.15, 4.763, -15.831], [-0.845, 5.779, -15.825], [-6.656, 8.605, -15.843], [-7.127, 5.958, -15.34], [-1.243, 3.209, -15.141], [-2.841, 7.069, -15.051], [-8.543, 9.74, -14.678], [1.076, 2.542, -13.947], [-4.688, 5.259, -13.847], [-5.154, 7.679, -13.902], [-3.827, 2.473, -13.87], [0.646, 4.998, -13.811], [-6.746, 3.794, -13.736], [-9.562, 5.201, -13.62], [-1.05, 1.015, -13.326], [-7.006, 6.313, -12.799], [-1.994, 5.445, -12.808], [-9.456, 7.982, -11.695], [-7.816, 9.714, -11.684], [0.16, 3.997, -11.558], [-1.826, 2.642, -11.601], [-5.897, 8.294, -11.581], [-1.931, 8.062, -11.528], [-3.923, 4.002, -11.473], [-7.686, 4.065, -11.439], [0.065, 5.416, -9.644], [3.838, 5.459, -9.642], [-9.592, 6.788, -9.653], [-5.775, 6.867, -9.657], [-3.844, 5.47, -9.627], [-1.876, 6.759, -9.579], [-1.905, 1.406, -9.6], [-7.659, 5.451, -9.555], [1.941, 2.708, -7.722], [-7.691, 9.534, -7.718], [0.028, 4.083, -7.701], [-5.755, 2.709, -7.673], [-3.847, 4.091, -7.7], [-1.914, 2.748, -7.687], [-5.759, 8.18, -7.699], [-7.667, 4.081, -7.659], [-5.768, 6.81, -5.775], [-1.91, 6.79, -5.759], [-9.614, 6.806, -5.782], [-1.916, 1.371, -5.773], [-7.689, 5.447, -5.752], [-3.85, 5.446, -5.771], [-11.537, 5.438, -5.779], [0.015, 5.436, -5.774], [-7.693, 4.08, -3.846], [-3.846, 4.08, -3.846], [-7.693, 9.519, -3.846], [0.0, 4.08, -3.846], [-5.77, 8.159, -3.846], [-5.77, 2.72, -3.846], [-9.616, 8.159, -3.846], [-1.923, 2.72, -3.846], [-5.77, 6.8, -1.923], [-1.923, 6.8, -1.923], [-9.616, 6.8, -1.923], [-1.923, 1.36, -1.923], [-7.693, 5.44, -1.923], [-3.846, 5.44, -1.923], [-11.539, 5.44, -1.923], [0.0, 5.44, -1.923], [-7.693, 4.08, 0.0], [-3.846, 4.08, 0.0], [-7.693, 9.519, 0.0], [0.0, 4.08, 0.0], [-5.77, 8.159, 0.0], [-5.77, 2.72, 0.0], [-9.616, 8.159, 0.0], [-1.923, 2.72, 0.0], [-5.77, 6.8, 1.923], [-1.923, 6.8, 1.923], [-9.616, 6.8, 1.923], [-1.923, 1.36, 1.923], [-7.693, 5.44, 1.923], [-3.846, 5.44, 1.923], [-11.539, 5.44, 1.923], [0.0, 5.44, 1.923], [-7.693, 4.08, 3.846], [-3.846, 4.08, 3.846], [-7.693, 9.519, 3.846], [0.0, 4.08, 3.846], [-5.77, 8.159, 3.846], [-5.77, 2.72, 3.846], [-9.616, 8.159, 3.846], [-1.923, 2.72, 3.846], [-5.782, 6.797, 5.771], [-1.935, 6.791, 5.757], [-9.618, 6.785, 5.76], [-1.939, 1.363, 5.777], [-7.702, 5.423, 5.79], [-3.863, 5.434, 5.776], [-11.554, 5.441, 5.758], [-0.007, 5.427, 5.77], [0.002, 4.036, 7.672], [-5.799, 2.711, 7.667], [-7.711, 9.517, 7.668], [-9.606, 8.124, 7.686], [-1.958, 2.726, 7.704], [-5.802, 8.142, 7.704], [-3.885, 4.082, 7.708], [-7.722, 4.066, 7.737], [-0.022, 5.407, 9.558], [-1.941, 6.737, 9.527], [-0.063, 0.022, 9.566], [-9.634, 6.752, 9.613], [-1.985, 1.374, 9.628], [-5.829, 6.81, 9.652], [-3.906, 5.438, 9.641], [-7.695, 5.368, 9.722], [1.828, 2.727, 11.487], [-0.112, 4.165, 11.54], [-5.863, 8.192, 11.56], [-7.76, 9.644, 11.531], [-1.836, 7.864, 11.559], [-1.955, 2.699, 11.615], [-3.953, 4.086, 11.592], [-7.62, 3.898, 11.629], [-0.159, 0.885, 12.969], [-0.846, 5.873, 13.196], [-5.562, 4.576, 13.571], [-9.279, 6.833, 13.526], [-3.785, 7.061, 13.605], [-6.797, 7.047, 13.443], [1.849, 4.233, 13.83], [-2.392, 1.729, 13.857], [-2.829, 4.199, 13.897], [-8.11, 4.718, 13.911], [-6.749, 10.412, 14.843], [-4.758, 2.372, 14.832], [-0.556, 3.543, 15.451], [-6.139, 6.195, 15.652], [-5.385, 8.626, 15.773], [-2.082, 5.685, 15.816], [-6.725, 3.569, 15.869], [-7.864, 8.197, 15.707], [0.353, 5.933, 15.898], [-0.976, 0.881, 15.841], [1.327, 1.846, 15.87], [-4.348, 4.502, 16.042], [-2.608, 2.842, 16.68], [-8.39, 5.586, 16.622], [1.729, 4.128, 16.949], [-3.996, 6.875, 16.97], [-0.055, 2.314, 18.088], [-5.807, 5.051, 18.155], [1.622, 6.254, 18.215], [-4.149, 8.994, 18.183], [-3.104, 4.937, 18.196], [-8.909, 7.627, 18.133], [-1.249, 7.629, 18.224], [-7.04, 10.343, 18.138], [-0.521, 4.754, 18.247], [-6.317, 7.513, 18.18], [-2.326, 2.972, 19.527], [-8.104, 5.69, 19.491], [-3.747, 6.948, 19.804], [2.025, 4.205, 19.779], [-4.252, 4.361, 20.452], [-10.024, 7.075, 20.41], [-6.729, 3.901, 20.476], [-0.931, 1.18, 20.451], [-1.901, 5.283, 20.457], [-7.697, 7.991, 20.463], [0.464, 6.183, 20.497], [-5.34, 8.908, 20.445], [-5.863, 6.32, 21.059], [-0.071, 3.59, 21.098], [-1.476, 7.571, 21.441], [-7.249, 10.284, 21.401], [-8.962, 8.491, 22.809], [-3.203, 5.783, 22.739], [0.379, 1.565, 22.722], [-5.45, 4.319, 22.717], [-0.559, 5.625, 22.729], [-6.367, 8.346, 22.719], [-2.539, 2.906, 22.726], [-8.315, 5.628, 22.714], [2.073, 5.486, 22.896], [-3.714, 8.225, 22.867]]}}, {"contact_face": "(110)", "contact_strains_percent": [6.2, -6.4], "area_angstrom2": 62.8, "formula": "Er6Si78Zn54", "electron_barrier_eV": 0.75, "hole_barrier_eV": 0.36, "interface_energy_J_per_m2": 0.84, "k_mesh": [6, 2, 1], "largest_force_eV_per_angstrom": 0.04, "relaxation_settled": true, "thickest_mixed_layer_angstrom": 0.0, "contact_atoms": 60, "contact_atoms_over_3.6_angstrom_from_the_semiconductors": 44, "structure_from_the_learned_potential": {"lattice_angstrom": [[0.0, 5.44, 0.0], [-11.539, 0.0, 0.0], [0.074, 2.041, 40.111]], "species": ["Zn", "Zn", "Zn", "Zn", "Zn", "Zn", "Zn", "Zn", "Zn", "Zn", "Zn", "Zn", "Er", "Zn", "Zn", "Zn", "Zn", "Er", "Zn", "Si", "Si", "Si", "Si", "Si", "Si", "Si", "Si", "Si", "Si", "Si", "Si", "Si", "Si", "Si", "Si", "Si", "Si", "Si", "Si", "Si", "Si", "Si", "Si", "Si", "Si", "Si", "Si", "Si", "Si", "Si", "Si", "Si", "Si", "Si", "Si", "Si", "Si", "Si", "Si", "Si", "Si", "Si", "Si", "Si", "Si", "Si", "Si", "Si", "Si", "Si", "Si", "Si", "Si", "Si", "Si", "Si", "Si", "Si", "Si", "Si", "Si", "Si", "Si", "Si", "Si", "Si", "Si", "Si", "Si", "Si", "Si", "Si", "Si", "Si", "Si", "Si", "Si", "Zn", "Er", "Zn", "Zn", "Zn", "Zn", "Er", "Zn", "Zn", "Zn", "Zn", "Zn", "Zn", "Zn", "Zn", "Zn", "Zn", "Zn", "Zn", "Zn", "Zn", "Zn", "Zn", "Zn", "Zn", "Zn", "Zn", "Zn", "Zn", "Zn", "Zn", "Er", "Er", "Zn", "Zn", "Zn", "Zn", "Zn", "Zn", "Zn", "Zn"], "cartesian_positions_angstrom": [[-9.641, 2.381, -16.978], [-3.864, 5.071, -16.958], [-9.6, 5.089, -16.958], [-3.953, 2.363, -16.872], [-0.192, 3.732, -16.041], [-7.534, 3.64, -15.994], [-1.895, 0.947, -15.956], [-5.929, 0.791, -15.912], [-10.963, 1.025, -15.323], [-2.62, 3.742, -15.166], [-8.447, 1.038, -15.129], [-5.108, 3.814, -15.071], [-9.646, 3.67, -13.98], [-6.676, 2.254, -13.838], [-1.055, 2.264, -13.832], [-0.95, 5.021, -13.791], [-6.902, 5.076, -13.708], [-3.866, 1.138, -13.616], [-10.421, 0.942, -12.877], [-3.864, 4.198, -11.744], [-7.667, 4.043, -11.618], [-1.916, 2.823, -11.596], [-5.719, 2.684, -11.587], [-11.484, 4.238, -11.532], [-9.659, 2.694, -11.367], [-3.827, 5.408, -9.697], [-1.938, 1.406, -9.676], [-7.676, 5.425, -9.665], [-5.742, 1.334, -9.663], [-0.015, 0.065, -9.566], [-9.595, 1.35, -9.492], [-5.754, 2.707, -7.73], [-3.84, 4.091, -7.729], [-7.666, 4.087, -7.712], [-1.934, 2.717, -7.712], [-0.012, 4.08, -7.686], [-9.601, 2.752, -7.628], [-1.929, 1.363, -5.778], [-9.609, 1.352, -5.748], [-5.759, 1.37, -5.781], [-0.006, 0.005, -5.764], [-7.676, 0.003, -5.776], [-3.847, -0.006, -5.782], [0.0, 4.08, -3.846], [-7.693, 4.08, -3.846], [-3.846, 4.08, -3.846], [-9.616, 2.72, -3.846], [-5.77, 2.72, -3.846], [-1.923, 2.72, -3.846], [-9.616, 1.36, -1.923], [-5.77, 1.36, -1.923], [-1.923, 1.36, -1.923], [-7.693, 0.0, -1.923], [-3.846, 0.0, -1.923], [0.0, 0.0, -1.923], [-7.693, 4.08, 0.0], [-3.846, 4.08, 0.0], [0.0, 4.08, 0.0], [-5.77, 2.72, 0.0], [-1.923, 2.72, 0.0], [-9.616, 2.72, 0.0], [-5.77, 1.36, 1.923], [-1.923, 1.36, 1.923], [-9.616, 1.36, 1.923], [-3.846, 0.0, 1.923], [0.0, 0.0, 1.923], [-7.693, 0.0, 1.923], [-3.846, 4.08, 3.846], [0.0, 4.08, 3.846], [-7.693, 4.08, 3.846], [-1.923, 2.72, 3.846], [-9.616, 2.72, 3.846], [-5.77, 2.72, 3.846], [-1.917, 1.355, 5.763], [-9.615, 1.365, 5.782], [-5.787, 1.358, 5.777], [0.005, -0.003, 5.778], [-7.703, -0.009, 5.78], [-3.854, 0.008, 5.749], [-3.862, 4.048, 7.628], [-1.912, 2.719, 7.685], [-11.528, 4.082, 7.712], [-5.796, 2.713, 7.714], [-7.709, 4.094, 7.729], [-9.622, 2.709, 7.728], [-3.869, 0.01, 9.493], [-1.91, 1.292, 9.562], [-7.723, 0.026, 9.663], [-5.788, 1.374, 9.666], [-11.526, 5.392, 9.676], [-9.638, 1.39, 9.696], [-3.802, 4.104, 11.367], [-1.982, 2.558, 11.526], [-7.746, 4.114, 11.585], [-0.013, 3.976, 11.597], [-5.794, 2.757, 11.619], [-9.603, 2.604, 11.739], [-3.049, 0.417, 12.878], [-9.593, 0.229, 13.62], [-6.562, 1.72, 13.708], [-0.971, 1.779, 13.785], [-0.867, 4.537, 13.828], [-6.784, 4.539, 13.831], [-3.812, 3.129, 13.981], [-8.349, 2.983, 15.074], [-5.014, 0.325, 15.123], [-10.839, 3.055, 15.16], [-2.495, 0.334, 15.32], [-7.532, 0.554, 15.911], [-0.023, 0.396, 15.954], [-5.923, 3.142, 15.99], [-1.724, 3.085, 16.041], [-9.509, 4.424, 16.884], [-3.851, 1.708, 16.959], [-9.598, 1.719, 16.95], [-3.827, 4.416, 16.973], [-7.53, 2.962, 17.868], [-1.728, 0.316, 17.842], [-0.073, 3.062, 17.883], [-5.9, 0.266, 17.821], [-5.066, 3.065, 18.712], [-10.82, 0.316, 18.688], [-2.559, 3.054, 18.711], [-8.331, 0.34, 18.701], [-0.925, 1.699, 20.055], [-6.692, 4.418, 20.054], [-6.692, 1.7, 20.058], [-0.921, 4.419, 20.057], [-3.813, 0.342, 20.036], [-9.567, 3.059, 20.075], [-5.052, 3.061, 21.411], [-10.825, 0.352, 21.401], [-2.564, 3.086, 21.424], [-8.317, 0.332, 21.398], [-5.852, 0.421, 22.24], [-0.116, 3.064, 22.267], [-1.772, 0.324, 22.23], [-7.483, 3.137, 22.288]]}, "structure_relaxed_in_r2scan": {"lattice_angstrom": [[0.0, 5.44, 0.0], [-11.539, 0.0, 0.0], [0.083, 2.04, 40.112]], "species": ["Zn", "Zn", "Zn", "Zn", "Zn", "Zn", "Zn", "Zn", "Zn", "Zn", "Zn", "Zn", "Er", "Zn", "Zn", "Zn", "Zn", "Er", "Zn", "Si", "Si", "Si", "Si", "Si", "Si", "Si", "Si", "Si", "Si", "Si", "Si", "Si", "Si", "Si", "Si", "Si", "Si", "Si", "Si", "Si", "Si", "Si", "Si", "Si", "Si", "Si", "Si", "Si", "Si", "Si", "Si", "Si", "Si", "Si", "Si", "Si", "Si", "Si", "Si", "Si", "Si", "Si", "Si", "Si", "Si", "Si", "Si", "Si", "Si", "Si", "Si", "Si", "Si", "Si", "Si", "Si", "Si", "Si", "Si", "Si", "Si", "Si", "Si", "Si", "Si", "Si", "Si", "Si", "Si", "Si", "Si", "Si", "Si", "Si", "Si", "Si", "Si", "Zn", "Er", "Zn", "Zn", "Zn", "Zn", "Er", "Zn", "Zn", "Zn", "Zn", "Zn", "Zn", "Zn", "Zn", "Zn", "Zn", "Zn", "Zn", "Zn", "Zn", "Zn", "Zn", "Zn", "Zn", "Zn", "Zn", "Zn", "Zn", "Zn", "Zn", "Er", "Er", "Zn", "Zn", "Zn", "Zn", "Zn", "Zn", "Zn", "Zn"], "cartesian_positions_angstrom": [[-9.645, 2.377, -16.968], [-3.87, 5.072, -16.952], [-9.603, 5.093, -16.979], [-3.976, 2.378, -16.9], [-0.183, 3.743, -16.032], [-7.556, 3.656, -15.982], [-1.915, 0.984, -15.96], [-5.936, 0.812, -15.894], [-10.986, 1.007, -15.327], [-2.61, 3.719, -15.171], [-8.447, 1.019, -15.124], [-5.127, 3.801, -15.074], [-9.651, 3.666, -13.978], [-6.677, 2.24, -13.813], [-1.063, 2.242, -13.811], [-0.943, 5.018, -13.788], [-6.938, 5.043, -13.714], [-3.876, 1.146, -13.626], [-10.365, 0.948, -12.908], [-3.855, 4.229, -11.757], [-7.663, 4.025, -11.614], [-1.928, 2.818, -11.588], [-5.698, 2.686, -11.582], [-11.489, 4.218, -11.549], [-9.65, 2.694, -11.375], [-3.825, 5.398, -9.676], [-1.943, 1.404, -9.668], [-7.674, 5.419, -9.675], [-5.734, 1.331, -9.658], [-0.013, 0.06, -9.584], [-9.594, 1.344, -9.499], [-5.754, 2.704, -7.726], [-3.84, 4.086, -7.716], [-7.665, 4.087, -7.717], [-1.934, 2.715, -7.706], [-0.013, 4.081, -7.696], [-9.6, 2.751, -7.638], [-1.927, 1.361, -5.777], [-9.609, 1.354, -5.753], [-5.761, 1.369, -5.78], [-0.003, 0.002, -5.77], [-7.677, 0.002, -5.78], [-3.847, -0.005, -5.779], [0.0, 4.08, -3.846], [-7.693, 4.08, -3.846], [-3.846, 4.08, -3.846], [-9.616, 2.72, -3.846], [-5.77, 2.72, -3.846], [-1.923, 2.72, -3.846], [-9.616, 1.36, -1.923], [-5.77, 1.36, -1.923], [-1.923, 1.36, -1.923], [-7.693, 0.0, -1.923], [-3.846, 0.0, -1.923], [0.0, 0.0, -1.923], [-7.693, 4.08, 0.0], [-3.846, 4.08, 0.0], [0.0, 4.08, 0.0], [-5.77, 2.72, 0.0], [-1.923, 2.72, 0.0], [-9.616, 2.72, 0.0], [-5.77, 1.36, 1.923], [-1.923, 1.36, 1.923], [-9.616, 1.36, 1.923], [-3.846, 0.0, 1.923], [0.0, 0.0, 1.923], [-7.693, 0.0, 1.923], [-3.846, 4.08, 3.846], [0.0, 4.08, 3.846], [-7.693, 4.08, 3.846], [-1.923, 2.72, 3.846], [-9.616, 2.72, 3.846], [-5.77, 2.72, 3.846], [-1.921, 1.358, 5.771], [-9.616, 1.366, 5.779], [-5.786, 1.359, 5.781], [0.003, -0.0, 5.776], [-7.702, -0.009, 5.78], [-3.854, 0.007, 5.752], [-3.864, 4.05, 7.638], [-1.91, 2.72, 7.695], [-11.529, 4.086, 7.706], [-5.798, 2.714, 7.717], [-7.709, 4.097, 7.726], [-9.623, 2.715, 7.716], [-3.87, 0.017, 9.499], [-1.912, 1.3, 9.582], [-7.729, 0.03, 9.659], [-5.79, 1.382, 9.674], [-11.521, 5.396, 9.668], [-9.638, 1.402, 9.675], [-3.813, 4.107, 11.375], [-1.975, 2.581, 11.547], [-7.765, 4.114, 11.582], [0.003, 3.98, 11.587], [-5.8, 2.775, 11.614], [-9.608, 2.57, 11.757], [-3.092, 0.412, 12.906], [-9.586, 0.218, 13.629], [-6.527, 1.755, 13.713], [-0.98, 1.782, 13.789], [-0.86, 4.557, 13.81], [-6.784, 4.557, 13.814], [-3.811, 3.134, 13.978], [-8.334, 2.998, 15.077], [-5.016, 0.343, 15.124], [-10.85, 3.079, 15.169], [-2.476, 0.351, 15.327], [-7.528, 0.541, 15.896], [-0.008, 0.37, 15.961], [-5.904, 3.131, 15.982], [-1.738, 3.064, 16.031], [-9.486, 4.414, 16.907], [-3.851, 1.705, 16.98], [-9.595, 1.722, 16.95], [-3.824, 4.422, 16.967], [-7.511, 2.919, 17.864], [-1.73, 0.325, 17.857], [-0.083, 3.05, 17.88], [-5.902, 0.272, 17.828], [-5.058, 3.073, 18.718], [-10.812, 0.305, 18.688], [-2.57, 3.058, 18.727], [-8.338, 0.338, 18.723], [-0.922, 1.698, 20.055], [-6.689, 4.419, 20.054], [-6.69, 1.7, 20.058], [-0.92, 4.418, 20.058], [-3.814, 0.338, 20.041], [-9.565, 3.062, 20.071], [-5.042, 3.061, 21.39], [-10.811, 0.345, 21.387], [-2.568, 3.093, 21.425], [-8.323, 0.322, 21.391], [-5.868, 0.472, 22.247], [-0.11, 3.063, 22.256], [-1.758, 0.346, 22.233], [-7.476, 3.137, 22.285]]}}], "notes_on_the_results": {"notes": ["the search could add or remove atoms at the chemical potentials given, as if from a reservoir, and the interface energy includes what that gained; had the two crystals been their only source, with pure elements left over, the same cells would give 1.13 J/m², or less if those elements reacted in turn"]}, "run_times": ["structure search with the learned potential PET-MAD, 2 runs (138 to 192 atoms): 599 to 964 s each on 16 vCPUs (AMD EPYC, Intel Xeon).", "r²SCAN relaxation in our DFT code, 2 runs (138 to 192 atoms): 167 to 290 s each on 16 vCPUs (AMD EPYC).", "r²SCAN single point in our DFT code (192 atoms): 1,446 s on 16 vCPUs (Intel Xeon).", "r²SCAN single point in our DFT code (138 atoms): 152 s on 16 vCPUs (Intel Xeon)."]}